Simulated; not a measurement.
{"property": "migration barrier of a dopant or an impurity", "host": "YOF", "host_structure": "rhombohedral", "guest": "K", "defect": "interstitial K", "charge": 1, "unpaired_electrons": 0, "choice_of_charge": "Only this charge was tried. It needn't be the stable one at a given Fermi level.", "definition": "The highest point of the lowest path that was found on which the guest can travel without end in at least one direction, counted from the defect's lowest form (a form is a relaxed local minimum), at a fixed charge and spin. As for diffusion in equilibrium, the path needn't pass through that form, though a guest that starts there has to get out of it first. The guest may take a host atom's site while that atom stays beside it (within 3.3 Å for the lowest form, unless the path has a lower one, and about 4.7 Å on the way, or 0.3 Å more in the larger cell). It leaves out the energy to form the defect, and any trapping at others.", "method": "Plane-wave PAW DFT in our DFT code, on the host's r²SCAN lattice, with the supercell fixed and all atoms free. Forms were relaxed from many starts and joined by climbing-image elastic bands, in r²SCAN at 420 eV, in 96 sites with one mean-value k-point. The search then went on from its low forms and hops in 288 sites with the Γ point. In all it took 65 relaxations and 39 bands in r²SCAN. r²SCAN's barrier is from single points on the deciding structures, at 520 eV with one mean-value k-point. HSE06's adds to each of those the change from r²SCAN to HSE06 in the 96-site cell, where both relaxed the forms and the bands. HSE06 had no search of its own. The barrier has no spin polarisation. Single points at 420 eV, with the searches' k-points, then tested the lowest form and the highest saddle against r²SCAN's triplet and, if that lay under 2.5 eV above, against a start with opposite spins. Warnings about magnetism can come from those. A charged cell has a uniform background, and no correction, which would nearly cancel in a barrier. There is no zero-point, thermal, spin–orbit or added dispersion term.", "known_errors": "Against measured barriers of interstitials, r²SCAN missed 13 in covalent semiconductors, mostly silicon, by 0.11 eV on average (at worst 0.75 too low); 5 of H, Li and He in TiO₂, SnO₂ and In₂O₃ by 0.42 eV on average (at worst 1.15 too low); and 10 loosely measured ones, most in nitrides, by 0.43 eV on average (at worst 1.15 too low). HSE06 did about as well. None was of a halogen or in HfO₂, ZrO₂ or Al₂O₃, and a measured barrier can include trapping or be along a harder direction. The search can miss a lower form or path. A second one, with other random starts and twice the effort, moved 3 of 97 barriers by over 0.1 eV. VASP, on the same structures, came within 0.02 eV of 18 r²SCAN barriers of closed-shell defects in hosts with a gap, on average, and 0.11 at worst.", "migration_barrier_eV": {"r2SCAN": 2.49, "HSE06": 2.52}, "r2SCAN_barrier_is_for_travel": "within the (0 0 1) plane", "directions": {"about": "These are r²SCAN's as relaxed, and those by extent count from form A. Directions and planes are in the conventional cell, and stand for their equivalents, which together may span more dimensions than one path does. All but the lowest had a lighter search, and so are upper bounds.", "r2SCAN_barriers_by_extent_of_travel_eV": {"within the (0 0 1) plane": 2.49, "in all three dimensions": 3.59}}, "path": {"about": "Structures and energies here are r²SCAN's as relaxed, before the final single points, and energies count from form A. A letter stands for all of a form's copies by symmetry, and a hop may be taken either way. Up to five of the lowest forms are listed, with those on the path. Other atoms than those named may lie well off their sites.", "forms": {"A": {"r2SCAN_energy_eV": 0.0, "is": "K between the sites. Nearest to the guest are 6 F at 2.37 Å and 2 O at 2.39 Å."}, "B": {"r2SCAN_energy_eV": 1.3, "is": "K between the sites. Nearest to the guest are 6 O at 2.42 Å, 2 F at 2.47 Å and 6 Y at 2.79 Å."}, "C": {"r2SCAN_energy_eV": 2.14, "is": "K on a site of F, with a displaced F atom 2.6 Å from it. Nearest to the guest are 4 F at 2.41 to 2.59 Å, 3 O at 2.62 Å and 4 Y at 2.73 to 2.82 Å."}, "D": {"r2SCAN_energy_eV": 2.56, "is": "K on a site of F, with a displaced F atom 2.4 Å from it. Nearest to the guest are 4 F at 2.41 to 2.43 Å, 3 O at 2.64 Å and 4 Y at 2.75 to 2.81 Å."}, "E": {"r2SCAN_energy_eV": 2.63, "is": "K on a site of Y, with a displaced Y atom 2.9 Å from it. Nearest to the guest are 3 O at 2.43 to 2.47 Å, 4 F at 2.45 to 2.66 Å, 1 O at 2.74 Å and 1 Y at 2.87 Å."}}, "hops": [{"hop": 1, "between": ["A", "C"], "largest_moves": "F by 2.6 Å and K by 2.3 Å", "r2SCAN_energies_along_it_eV": [0.0, 0.17, 0.65, 1.26, 1.81, 2.21, 2.49, 2.3, 2.14], "is_the_highest": true}], "a_sequence_of_hops_that_repeats": [1, 1], "at_the_highest_saddle": "Nearest to the guest are 2 F at 2.29 Å, 1 O at 2.44 Å, 2 F at 2.49 to 2.59 Å and 3 Y at 2.68 to 2.72 Å."}, "r2SCAN_as_relaxed_by_sites_in_the_supercell_eV": {"96": 2.43, "288": 2.49, "96, for the larger cell's form and saddle": 2.43}, "structures": {"about": "The cells are the host's r²SCAN ones. The atoms are those within 4.5 Å of the guest, in Å from it, as r²SCAN relaxed them. The saddle needn't lie beside the lowest form.", "space_group": "R-3m (166)", "conventional_cell_ang": [[3.796, 0.0, 0.0], [-1.898, 3.288, 0.0], [0.0, 0.0, 18.905]], "supercell_ang": [[15.185, 0.0, 0.0], [7.593, 13.151, 0.0], [0.0, 0.0, 18.905]], "lowest_form": ["K 0.00 0.00 0.00", "F 1.95 -1.13 0.73", "F 1.95 1.13 -0.73", "F 0.00 2.25 0.73", "F 0.00 -2.25 -0.73", "F -1.95 1.13 -0.73", "F -1.96 -1.13 0.73", "O 0.00 0.00 -2.39", "O 0.00 0.00 2.39", "Y 1.99 1.15 1.87", "Y 1.99 -1.15 -1.88", "Y 0.00 2.30 -1.88", "Y -1.99 -1.15 -1.87", "Y -1.99 1.15 1.88", "Y 0.00 -2.30 1.88", "F 3.79 -2.19 -0.72", "F 3.79 2.19 0.72", "F 0.00 -4.38 0.72", "F 0.00 4.38 -0.72", "F -3.79 2.19 0.72", "F -3.79 -2.19 -0.72", "O 3.82 0.00 -2.34", "O 1.90 -3.31 2.34", "O 1.91 3.30 2.34", "O 3.82 0.00 2.34", "O 1.91 -3.31 -2.34", "O -1.91 -3.31 2.34", "O 1.90 3.31 -2.34", "O -1.91 3.30 2.34", "O -3.82 0.00 2.34", "O -3.82 0.00 -2.34", "O -1.91 3.31 -2.34", "O -1.91 -3.31 -2.34"], "highest_saddle": ["K 0.00 0.00 0.00", "F -1.91 0.27 1.24", "F 1.91 0.27 1.24", "O 0.00 1.61 -1.84", "F 0.00 -2.34 0.86", "F 0.00 -0.69 -2.50", "Y -2.14 0.45 -1.55", "Y 2.14 0.45 -1.55", "Y 0.00 -0.79 2.60", "O 0.00 1.42 2.79", "F -1.96 2.44 -0.23", "F 1.96 2.44 -0.23", "O -2.00 -1.81 -1.75", "O 2.00 -1.81 -1.75", "Y 0.00 -2.95 -1.41", "F 0.00 3.59 1.11", "Y -1.91 2.56 2.22", "Y 1.91 2.56 2.22", "F -3.83 -0.61 -0.26", "F 3.84 -0.61 -0.26", "O -1.89 -1.86 2.88", "O 1.90 -1.86 2.88", "Y 0.00 3.71 -1.30", "O -2.04 0.45 -3.67", "O 2.04 0.45 -3.67", "Y 0.00 1.47 -4.10", "F -1.81 -4.01 -0.18", "F 1.81 -4.01 -0.18", "Y -3.81 -0.72 2.23", "Y 3.81 -0.72 2.23"]}, "warnings_in_any_run_including_those_set_aside": {"cutoff_below_recommended": "The cutoff of 420 eV is below the recommended 500 eV.", "neb_end_point": "The last end point is at least 2.179 eV higher than another geometry on the same side of the energy maximum, so the barrier from this end point is underestimated."}, "run_times": ["a first look at one charge, with several r²SCAN relaxations side by side, in our DFT code (97 atoms): 198 s on 16 vCPUs (AMD EPYC).", "a stretch of the search, which is many r²SCAN relaxations and elastic bands, in our DFT code, 2 runs (97 to 289 atoms): 1,862 to 5,409 s each on 16 vCPUs (AMD EPYC).", "r²SCAN single point, in our DFT code, 2 runs (97 atoms): 24 to 27 s each on 16 vCPUs (AMD EPYC).", "r²SCAN single point, at the higher cutoff and on the finer mesh, in our DFT code, 2 runs (289 atoms): 83 to 95 s each on 16 vCPUs (AMD EPYC).", "relaxations in r²SCAN and then in HSE06, in our DFT code (97 atoms): 85 s on 16 vCPUs (AMD EPYC).", "elastic bands in r²SCAN and then in HSE06, with their ends' relaxations, in our DFT code (97 atoms): 501 s on 16 vCPUs (AMD EPYC).", "HSE06 single point, in our DFT code (97 atoms): 73 s on 16 vCPUs (AMD EPYC).", "r²SCAN single points that test a closed shell against spin-polarised states, in our DFT code, 3 runs (97 to 289 atoms): 68 to 318 s each on 16 vCPUs (AMD EPYC)."]}